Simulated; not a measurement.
{"formula": "ScRhIn", "space_group": "P-62m", "property": "relaxed structure and formation energy", "method": {"name": "r²SCAN", "program": "dft", "known_error": "On alloys and other crystals with few anions or none in our tests, it missed measured formation enthalpies by 0.05 eV per atom and volumes by 1.5% on average. Its competing phases and elements may have used any of our builds. Put on one zero, their energies agreed within 0.13 meV per atom in nine of ten, but about one magnetic run in fifty ended in another state."}, "notes": ["A learned potential took the relaxation's first steps, and DFT finished it. No distortion of lower symmetry was looked for, except any that an order of spins or orbitals brings, so the crystal may be unstable against one.", "The hull is built from a list of measured and predicted phases of these elements, in the same method. Most of those were relaxed by a learned potential and then loosely by DFT, which in a few left the potential's cell as it was.", "In our tests the cohesive energies of 22 transition metals missed by 0.4 eV per atom on average, and a compound carries its elements' errors in proportion.", "The states at the Fermi level are averaged over about 0.1 eV.", "A label such as Rh1 counts that element's sites, in the structure's order.", "The formation energy is relative to hcp Sc (ferromagnetic in r²SCAN, unlike the real metal; the moments lower that metal by about 40 meV per Sc atom), fcc Rh and tetragonal In."], "caution": "Some of these results are doubtful; see the notes after them.", "values": {"formation_energy_eV_per_atom": -0.76, "energy_above_hull_meV_per_atom": 68, "cohesive_energy_eV_per_atom": 4.72, "band_gap_eV": 0.0, "states_at_fermi_level_per_eV_per_atom": 0.63, "unenhanced_sommerfeld_coefficient_mJ_per_K2_per_mol_of_atoms": 1.49, "density_g_per_cm3": 7.82, "volume_Å3_per_atom": 18.58, "magnetic_order": "none", "dimensions_of_bonding": 3, "is_polar": false, "nearest_neighbours_Å": {"Rh–In": 2.7, "Sc–Rh": 2.88}, "neighbours": {"Sc": "5 Rh (4 at 2.88 and 1 at 3.01 Å), 6 In (2 at 3.01 and 4 at 3.15 Å) and 2 Sc at 3.26 Å", "Rh1": "6 In at 2.70 Å and 3 Sc at 3.01 Å", "Rh2": "3 In at 2.79 Å, 6 Sc at 2.88 Å and 2 Rh at 3.26 Å", "In": "4 Rh (2 at 2.70 and 2 at 2.79 Å), 6 Sc (2 at 3.01 and 4 at 3.15 Å) and 2 In at 3.26 Å"}, "lowest_mixture_of_other_formulas": [{"formula": "ScRh2In", "space_group": "Fm-3m", "share_of_atoms": 0.444, "formation_energy_eV_per_atom": -0.926, "structure_is_from": "the Materials Project"}, {"formula": "Sc5Rh2In4", "space_group": "Pbam", "share_of_atoms": 0.306, "formation_energy_eV_per_atom": -0.769, "structure_is_from": "the Materials Project"}, {"formula": "Sc3Rh2In4", "space_group": "P-6", "share_of_atoms": 0.25, "formation_energy_eV_per_atom": -0.726, "structure_is_by_analogy": true}], "energy_above_that_mixture_meV_per_atom": 68}, "structure": {"cell": {"a": 7.691, "c": 3.265}, "sites": [["Sc", "3f", 0.3919, 0, 0], ["Rh", "1a", 0, 0, 0], ["Rh", "2d", "1/3", "2/3", 0.5], ["In", "3g", 0.7201, 0, 0.5]], "relaxed_in": "r²SCAN", "before_relaxation": {"source": "a calculated one from the Alexandria database", "space_group": "P-62m", "cell": {"a": 7.577, "c": 3.467}, "sites": [["Sc", "3f", 0.3978, 0, 0], ["Rh", "1a", 0, 0, 0], ["Rh", "2d", "1/3", "2/3", 0.5], ["In", "3g", 0.7262, 0, 0.5]]}}, "notes_on_the_results": {"notes": ["Learned potentials relaxed some other structures of this formula and put them higher, and DFT didn't calculate them, so one may still be lower. The nearest is in space group Pnma, and is estimated to lie about 25 meV per atom higher.", "The relaxed crystal is itself among the listed phases, one built by analogy with a form of YRhIn.", "No lower state came from starting with parallel or opposed spins."]}, "run_times": {"relaxation_and_ground_state": ["The learned potential PET-MAD, first guess at the structure, which DFT may not use (9 atoms): 20 s on 4 vCPUs (AMD EPYC).", "r²SCAN single point, 10 runs (9 atoms): from 10 s (275 k-points, light settings) to 24 s (275 k-points, spin-polarised, light settings) on 4 vCPUs (AMD EPYC), summing to 3.0 min.", "r²SCAN single point, 3 runs (18 atoms, spin-polarised, light settings): from 17 s (150 k-points) to 31 s (198 k-points) on 16 vCPUs (AMD EPYC), summing to 66 s.", "r²SCAN relaxation (9 atoms, 275 k-points, 4 steps): 21 s on 4 vCPUs (AMD EPYC).", "r²SCAN relaxation (9 atoms, 735 k-points, 7 steps): 18 s on 16 vCPUs (AMD EPYC).", "r²SCAN single point with band energies (9 atoms, 300 k-points, bands at 144 k-points): 13 s on 16 vCPUs (AMD EPYC).", "Together these used 41 vCPU-minutes."]}}